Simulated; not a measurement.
{"formula": "Na3In3HfS8", "space_group": "R-3m", "property": "orbital make-up of the electronic states", "method": {"name": "r²SCAN, with Löwdin's projections of the states", "program": "our DFT code", "known_error": "In our tests on 61 crystals, our DFT code and VASP agreed within 0.05 eV on a centre and 1 point on a share nine times in ten, but another choice of orbitals often changes a share by 10 to 60% of itself, and typically moves a centre by 0.1 eV, or by 0.3 for an early metal's d and 0.7 for a metal's p."}, "notes": ["Our DFT code projects the states on free atoms' orbitals, made orthogonal by Löwdin's method, and our own script averages over energy, so counts and shares are approximate.", "A shell's centre is the mean energy of the middle 80% of its filled states, over all its element's atoms, and its marks are the means around their 10% and 90% points. Its count includes its share of the bonds, so a formally empty shell has one too.", "Energies are from the valence-band top, and states are counted down to −17 eV. A shell may have gaps between its marks, so its centre is a mean and needn't be a level. Weight in a distant band can pull a mark far out, and the centre too.", "The shares of the highest filled and the lowest empty state are means over any states that are degenerate with them. Those within 0.3 eV can differ, since a flatter band nearby can outweigh that state.", "The rest of the states lies in shells that aren't named, such as most elements' outer s, or in no orbital, as between the atoms. Most metals' empty p shells aren't projected on, so their neighbours' counts and shares take in part of that weight.", "These states are calculated without spin–orbit coupling, which would split Hf 5d and In 5p.", "The remaining notes are on the crystal's structure and ground state.", "The gap in r²SCAN is typically 20 to 30% too narrow, by our tests."], "structure": {"cell": {"a": 7.567, "c": 20.177}, "sites": [["Na", "9d", 0.5, 0, 0.5], ["In", "9e", 0.5, 0, 0], ["Hf", "3a", 0, 0, 0], ["S", "6c", 0, 0, 0.2621], ["S", "18h", 0.1618, 0.8382, 0.0723]], "relaxed_in": "r²SCAN", "starting_structure": "a calculated one from the Alexandria database"}, "values": {"filled_shells": {"In 5s": {"electrons_per_atom": 0.9, "centre_eV": -5.69, "lower_mark_eV": -12.4, "upper_mark_eV": -3.7}, "In 5p": {"electrons_per_atom": 1.5, "centre_eV": null, "lower_mark_eV": null, "upper_mark_eV": -1.6}, "Hf 5d": {"electrons_per_atom": 2.4, "centre_eV": null, "lower_mark_eV": null, "upper_mark_eV": -1.2}, "S 3p": {"electrons_per_atom": 4.8, "centre_eV": -1.71, "lower_mark_eV": -4.0, "upper_mark_eV": -0.3}}, "shares_within_0.3_eV_of_the_valence_band_top_percent": {"S 3p": 97, "In 5p": 1, "the rest": 2}, "shares_within_0.3_eV_of_the_conduction_band_bottom_percent": {"In 5s": 41, "Hf 5d": 29, "S 3p": 19, "In 5p": 1, "the rest": 10}, "shares_of_the_highest_filled_state_percent": {"S 3p": 98, "the rest": 2}, "shares_of_the_lowest_empty_state_percent": {"In 5s": 45, "Hf 5d": 22, "S 3p": 19, "the rest": 14}}, "ground_state": {"method": "r²SCAN", "program": "our DFT code", "energy_above_hull_meV_per_atom": 19, "magnetic_order": "none"}, "notes_on_the_results": {"notes": ["Part of In 5p lies far down, among the s bands, which pull its lower mark down to −12.2 eV, and can pull its centre too, which comes out at −5.86 eV, so neither is given as a value.", "Part of Hf 5d lies far down, among the s bands, which pull its lower mark down to −11.2 eV, and can pull its centre too, which comes out at −3.36 eV, so neither is given as a value."]}, "run_times": {"this_property": ["Our DFT code, r²SCAN single point with density of states (15 atoms, 4×4×4 k-mesh, 9×9×9 k-mesh for the density of states): 19 s on 16 vCPUs (Intel Xeon)."]}}